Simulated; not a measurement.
{"formula": "Sc3GaC", "space_group": "Pm-3m", "property": "phonon spectrum", "method": {"name": "harmonic phonons by finite displacements in r²SCAN", "program": "The DFT code for the forces and phonopy 4.13 for the interpolation, with our own scripts for the force constants and sums", "known_error": "In our tests on crystals that r²SCAN makes metals without moments, the entropy at 298 K was typically 2% from the measured one and at worst 13% too low (13 crystals), the highest optical frequency at Γ, without any longitudinal shift, typically 4% and at worst 14% (14), and the zone's boundary wasn't tested."}, "notes": ["The force constants are from frozen waves at 6 distinct wavevectors, on a superlattice that is at least 15 Å across.", "The electrons are smeared by 0.15 eV, which weakens any anomaly that comes from the Fermi surface.", "The sums over the modes are given whether or not the crystal survives to each temperature, and leave out anharmonicity, thermal expansion and the electrons' part.", "The k-points can move a metal's low modes far: in our tests a denser mesh raised one by half in one metal, and made a large imaginary one real in another.", "An instability that the Fermi surface causes between the calculated wavevectors could be missed, as could a weak one to a uniform strain.", "The Debye temperature is that of a Debye spectrum with the same mean frequency, and can lie far from the usual one, which rests on the sound waves.", "The dispersion's lines are in the reciprocal axes of the conventional cell, and run from Γ up to the wave that doubles the primitive cell. A point with * is interpolated, which is least sure for the lowest branches, and can make a real mode imaginary."], "caution": "Some of these results are doubtful; see the notes after them.", "structure": {"cell": {"a": 4.467}, "sites": [["Sc", "3c", 0, 0.5, 0.5], ["Ga", "1a", 0, 0, 0], ["C", "1b", 0.5, 0.5, 0.5]], "relaxed_in": "r²SCAN", "starting_structure": "a calculated one from the Materials Project"}, "values": {"has_imaginary_modes": false, "highest_frequency_cm-1": 602, "optical_frequencies_at_gamma_cm-1": [134, 134, 134, 180, 180, 180, 293, 293, 293, 489, 489, 489], "frequencies_at_zone_boundary_cm-1": {"M": [44, 119, 128, 128, 175, 175, 177, 177, 235, 268, 286, 388, 497, 574, 574], "R": [54, 54, 54, 130, 130, 130, 240, 240, 240, 290, 290, 412, 578, 578, 578], "X": [114, 114, 132, 134, 134, 165, 186, 186, 200, 272, 272, 335, 506, 506, 602]}, "dispersion_cm-1": {"(ζ, 0, 0)": {"ζ = 0": [0, 0, 0, 134, 134, 134, 181, 181, 181, 293, 293, 293, 489, 489, 489], "ζ = 1/8*": [42, 42, 68, 135, 135, 144, 178, 181, 181, 291, 291, 298, 492, 492, 511], "ζ = 1/4*": [78, 78, 110, 137, 137, 169, 173, 182, 182, 284, 284, 311, 498, 498, 555], "ζ = 3/8*": [104, 104, 128, 136, 136, 168, 184, 184, 193, 276, 276, 327, 504, 504, 590], "ζ = 1/2": [114, 114, 132, 134, 134, 165, 186, 186, 200, 272, 272, 335, 506, 506, 602]}, "(ζ, ζ, 0)": {"ζ = 0": [0, 0, 0, 134, 134, 134, 181, 181, 181, 293, 293, 293, 489, 489, 489], "ζ = 1/8*": [58, 62, 88, 136, 139, 149, 174, 181, 184, 288, 290, 303, 493, 503, 521], "ζ = 1/4": [98, 101, 124, 136, 142, 166, 167, 180, 218, 273, 285, 332, 498, 534, 569], "ζ = 3/8*": [80, 117, 125, 129, 161, 172, 173, 178, 249, 255, 285, 370, 497, 563, 580], "ζ = 1/2": [44, 119, 128, 128, 175, 175, 177, 177, 235, 268, 286, 388, 497, 574, 574]}, "(ζ, ζ, ζ)": {"ζ = 0": [0, 0, 0, 134, 134, 134, 181, 181, 181, 293, 293, 293, 489, 489, 489], "ζ = 1/8*": [72, 72, 101, 138, 138, 158, 170, 184, 184, 288, 288, 307, 505, 505, 528], "ζ = 1/4*": [105, 105, 127, 131, 131, 139, 206, 206, 211, 283, 283, 345, 536, 536, 566], "ζ = 3/8*": [81, 81, 90, 128, 128, 130, 231, 231, 236, 286, 286, 392, 565, 565, 571], "ζ = 1/2": [54, 54, 54, 130, 130, 130, 240, 240, 240, 290, 290, 412, 578, 578, 578]}}, "density_of_states": {"bin_width_cm-1": 40, "percent_of_modes": [0, 3, 12, 23, 12, 8, 8, 8, 3, 2, 0, 0, 6, 6, 8, 0]}, "mean_frequency_cm-1": 259, "mean_frequency_by_element_cm-1": {"Sc": 216, "Ga": 123, "C": 525}, "debye_temperature_of_the_mean_frequency_K": 497, "widest_gap_cm-1": 77, "branch_groups": [{"branches": 12, "range_cm-1": [0, 412], "kinetic_energy_percent": {"Sc": 73, "Ga": 25}}, {"branches": 3, "range_cm-1": [489, 602], "kinetic_energy_percent": {"C": 93}}], "zero_point_energy_meV_per_atom": 48.2, "vibrational_free_energy_meV_per_atom": {"50 K": 48, "100 K": 46, "200 K": 32, "298 K": 10, "600 K": -99, "1000 K": -300}, "vibrational_entropy_J_per_K_mol_atoms": {"50 K": 1.8, "100 K": 7.3, "200 K": 17.9, "298 K": 25.9, "600 K": 41.9, "1000 K": 54.3}, "isochoric_heat_capacity_J_per_K_mol_atoms": {"50 K": 4.6, "100 K": 11.7, "200 K": 18.5, "298 K": 21.4, "600 K": 23.9, "1000 K": 24.6}, "isochoric_specific_heat_at_298_K_J_per_g_K": 0.493, "mean_on_site_force_constant_N_per_m": {"Sc": 146, "Ga": 64, "C": 200}, "rms_displacement_along_one_axis_at_298_K_Å": {"Sc": 0.083, "Ga": 0.087, "C": 0.065}, "rms_displacement_along_one_axis_at_0_K_Å": {"Sc": 0.046, "Ga": 0.045, "C": 0.054}}, "ground_state": {"method": "r²SCAN", "program": "dft", "energy_above_hull_meV_per_atom": 0, "magnetic_order": "none"}, "notes_on_the_results": {"notes": ["The zone's boundary is listed only where a wave doubles the cell. The softest mode there has 100% of its kinetic energy on Sc. Sc moves furthest.", "It's calculated as a metal, without LO–TO splitting, so if the real crystal has a gap, the top of each band of modes may be too low.", "The remaining notes are on the crystal's structure and ground state.", "The ground state's bands, in r²SCAN, touch or overlap only slightly, and that functional can close a real gap."]}, "run_times": {"this_property": ["r²SCAN single point (5 atoms, 1,024 k-points): 12 s on 4 vCPUs (Intel Xeon).", "r²SCAN single point, 15 runs: from 10 s (5 atoms, 1,024 k-points) to 1.9 min (20 atoms, 256 k-points) on 16 vCPUs, summing to 9.7 min.", "phonopy, phonon spectrum and thermal properties from given force constants (5 atoms): 1 s on 4 vCPUs (AMD EPYC).", "phonopy, phonon density of states from given force constants (5 atoms): 1 s on 4 vCPUs (AMD EPYC).", "phonopy, phonon dispersion from given force constants (5 atoms): 1 s on 4 vCPUs (AMD EPYC).", "Together these used 2.6 vCPU-hours."]}}